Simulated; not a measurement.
{"formula": "Cu2InAlSe4", "space_group": "I-4", "property": "point defect", "of": {"defect": "Cu vacancy", "site": ["Cu", "2c", 0, 0.5, 0.25]}, "method": {"name": "HSE06 supercell at one k-point, with the atoms held where r²SCAN left them after a search in PBEsol, and corrected for its size", "program": "VASP 6.6.1, with our DFT code for the band gap and the permittivities, and pydefect 0.10.1 for the correction"}, "notes": ["A shallow level's depth isn't the hybrid's own, since the model takes its mass and permittivity from the study in r²SCAN.", "The remaining notes are on the crystal's structure and ground state.", "r²SCAN puts Cu's and Ag's filled d levels too high, so such a compound's gap is typically 0.6 to 1.1 eV too narrow, and can close."], "caution": "Some of these results are doubtful; see the notes after them.", "values": {"host_band_gap_eV": 1.47, "stable_charges": [0, -1], "transition_levels": [{"charges": "0/-1", "above_valence_band_eV": 0.08, "below_conduction_band_eV": 1.39, "kind": "shallow acceptor"}]}, "structure": {"cell": {"a": 5.697, "c": 11.364}, "sites": [["Cu", "2a", 0, 0, 0], ["Cu", "2c", 0, 0.5, 0.25], ["In", "2b", 0, 0, 0.5], ["Al", "2d", 0, 0.5, 0.75], ["Se", "8g", 0.2337, 0.2368, 0.8681]], "relaxed_in": "r²SCAN", "starting_structure": "a calculated one from the Materials Project"}, "ground_state": {"method": "r²SCAN", "program": "our DFT code", "energy_above_hull_meV_per_atom": 4, "magnetic_order": "none"}, "notes_on_the_results": {"notes": ["Charges from +1 to −1 were calculated, in a supercell of 48 atoms whose images lie 10.7 Å apart. There, at one mean-value k-point, away from Γ, VASP relaxed seven defect structures with PBEsol, and then, with r²SCAN, the best at each charge that the defect held. A relaxation stops, often at its first step in the second functional, once it is predicted to gain under 4 meV more in the first or 8 meV in the second, and that gain is counted. One that runs out of steps may have up to 50 meV left. The size correction (after Kumagai and Oba) uses a static permittivity of 10.8 to 11.3 by axis. Of two sites it is on the one that is lowest at a charge of −1, by 0.04 eV in PBEsol. Its other charges were started only there, and on another site its levels may differ.", "VASP then ran HSE06 on two of the defect's structures and on the perfect cell, with the atoms held. Those are the states that were stable in r²SCAN or might become so, and the hybrid hasn't tested any other charge. The valence-band top is the perfect cell's highest level, moved by r²SCAN's step from its k-point to the true top, and the gap of 1.5 eV is HSE06's by our DFT code.", "As the Fermi level rises through the gap, the defect's charge goes from 0 to −1. (0/−1) is shallow: no deeper state of its hole was found, and a hydrogen-like model with a calculated band mass of 0.69 free-electron masses binds it by roughly 0.078 eV. No positive state was found to be stable in the gap.", "Counting from the valence-band top, the study from r²SCAN's energies, in the same gap, has (0/−1) shallow, about 0.078 eV from the valence-band top by a hydrogen-like model.", "At a charge of −1, its 4 nearest Se (at first 2.43 Å away) move about 0.05 Å inwards.", "In HSE06 some of the charge is in a band at a charge of 0, so that state is left out.", "These further numbers aren't settled. A state at a charge of 0 isn't counted, since some of the charge is in a band. If it is counted, then by HSE06's own states, at 0 and −1, (0/−1) lies 0.14 eV above the valence-band top. The energy of so spread a hole depends on the cell. At its one k-point, the perfect crystal's highest filled level lies 0.10 eV below the valence-band top, and the hole gains up to 0.12 eV by exchange with itself."], "on_the_method": {"known_error": "This sort of defect wasn't checked systematically, but donors' levels deeper than 0.1 eV were 0.3 eV from measured ones on average, and anion vacancies' 0.5 eV."}}, "run_times": {"this_property": ["Our DFT code, r²SCAN single point (8 atoms, 4×4×4 k-mesh): 9 s on 4 vCPUs (Intel Xeon Platinum 8488C).", "Our DFT code, HSE06 single point (8 atoms, 75 k-points): 30 s on 16 vCPUs (Intel Xeon).", "Our DFT code, r²SCAN single point with band energies (8 atoms, 5×5×5 k-mesh, bands at 4 k-points): 11 s on 4 vCPUs (Intel Xeon 6975P-C).", "Our DFT code, r²SCAN DFPT Γ-point phonons, permittivity and Born charges with their ground state (8 atoms, 200 k-points, further k-points of its own for the field's response): 2.2 min on 16 vCPUs (AMD EPYC).", "pydefect, finite-size charge corrections, 7 runs: 1 to 3 s each on 4 vCPUs (AMD EPYC), summing to 16 s.", "Its runs, timed or not, include those on the perfect crystal, and the semilocal search for the defect's structures."]}}